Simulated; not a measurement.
{"formula": "Hf3Zr2Fe2", "space_group": "C2/m", "property": "surface energy and work function", "of": {"face": "(0 0 1)", "termination": "Hf, with Fe at 1.46 Å beneath it as cut"}, "method": {"name": "r²SCAN on a slab", "program": "dft", "known_error": "In our r²SCAN tests on four faces of Fe and Ni, work functions were 0.25 to 1.0 eV too low, and Fe's mean surface energy matched measurement; other magnets' are untested."}, "notes": ["The slab was started in the crystal's magnetic order, and no other was tried at the face.", "The surface stress is rough: in our test on one face of a metal, it went from 0.8 to 1.9 N/m with the mesh and the thickness.", "The moments are sizes, for each element's outermost atoms, however deep those lie. Each is within a sphere whose radius is about 0.4 of its atom's shortest bond, so a change in that bond at the face changes the value by that alone.", "The slab is bare and stoichiometric. A learned potential (PET-OMat) chose its cut and starting positions, from which r²SCAN relaxed it. A reconstruction may have been missed, and no other thickness was tried.", "The values leave out spin–orbit coupling.", "The remaining notes are on the crystal's structure and ground state.", "r²SCAN puts the magnetic metals Cr, Fe and Co too low in energy beside many of their compounds, so one that has been made can seem unstable, most of all where that element is among its competing phases.", "r²SCAN can give a metal moments that are too large, or that the real one lacks, and can choose the wrong order."], "values": {"surface_energy_J_per_m2": 2.05, "work_function_eV": 3.21, "tensile_surface_stress_averaged_over_directions_N_per_m": 0.4, "outer_atoms_move_out_from_slab_middle_A": {"Hf": -0.3}, "moment_within_spheres_of_topmost_atoms_μB": {"Fe": 1.28}, "their_moment_within_spheres_in_the_crystal_μB": {"Fe": 1.14}}, "structure": {"cell": {"a": 10.949, "b": 3.275, "c": 8.273, "beta": 115.11}, "sites": [["Hf", "2a", 0, 0, 0], ["Hf", "4i", 0.1163, 0, 0.4339], ["Zr", "4i", 0.3393, 0, 0.1834], ["Fe", "4i", 0.323, 0, 0.7614]], "relaxed_in": "r²SCAN", "starting_structure": "a calculated one from the Alexandria database", "slab": {"atoms": 14, "thickness_A": 15.0, "surface_cell": {"a": 3.28, "b": 5.71, "gamma": 106.7}}}, "ground_state": {"method": "r²SCAN", "program": "dft", "energy_above_hull_meV_per_atom": 95, "magnetic_order": "antiferromagnetic"}, "notes_on_the_results": {"notes": ["The cut breaks 22.3 Hf–Zr (3.41 Å), 16.7 Hf–Hf (3.12 to 3.17 Å) and 11.2 Hf–Fe (2.69 Å) bonds per nm², for the two new faces together."]}, "run_times": {"this_property": ["The learned potential PET-OMat, first guess at the structure, which DFT may not use (7 atoms): 9 s on 4 vCPUs (AMD EPYC).", "The learned potential PET-OMat, screening and relaxations of candidate slabs, 3 runs (at most 96 atoms): from 22 s (1 face) to 2.8 min (15 faces) on 16 vCPUs (AMD EPYC), summing to 3.8 min.", "r²SCAN relaxation in a fixed cell, 6 runs (spin-polarised, cell with vacuum): from 3.0 min (14 atoms, 55 k-points, 6 steps) to 27 min (42 atoms, 33 k-points, 12 steps) on 16 vCPUs (Intel Xeon), summing to 51 min.", "r²SCAN single point, 9 runs (spin-polarised): from 3.1 min (14 atoms, 119 k-points, cell with vacuum) to 11 min (42 atoms, 68 k-points, cell with vacuum) on 16 vCPUs, summing to 50 min.", "Together these used 28 vCPU-hours.", "These runs were for 5 cuts of its faces together."]}}